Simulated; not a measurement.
{"formula": "SrAlF5", "space_group": "P2_1/c", "property": "point defect", "of": {"defect": "interstitial H"}, "method": {"name": "r²SCAN supercell at one k-point, searched from several starting structures in PBEsol, relaxed in VASP, given its energies by single points in our DFT code, corrected for its size, and set against HSE06's band edges", "program": "VASP 6.6.1 for the supercells' structures, with our DFT code for their energies, our DFT code for the band edges and the permittivity, and pydefect 0.10.1 for the correction", "known_error": "Hydrogen's levels were 0.07 eV from measured ones on average in eight semiconductors, though in wide gaps it came out deep where a shallow state is also seen; formation energies were 0.5 eV off for Schottky and Frenkel pairs, nearly all in halides, and a like calculation of neutral oxygen vacancies was 0.8 eV off. All those tests but the oxygen vacancies' had VASP's energies for the supercells, and not our DFT code's. The cells weren't relaxed again in our DFT code, which would usually change the energies only slightly."}, "notes": ["Charges from +1 to −1 were calculated, in a supercell of 112 atoms whose images lie 11.6 Å apart. There, at one mean-value k-point, away from Γ, VASP relaxed eleven defect structures with PBEsol, and then, with r²SCAN, the best at each charge that the defect held. A relaxation stops, often at its first step in the second functional, once it is predicted to gain under 4 meV more in the first or 8 meV in the second, and that gain is counted. One that runs out of steps may have up to 50 meV left. The size correction (after Kumagai and Oba) uses a static permittivity of 6.6 to 7.2 by axis.", "Only its likeliest places were calculated, so a lower one may have been missed. Only the nearest neighbours are listed, so longer bonds may be left out. HSE06 often makes so wide a gap too narrow, by a few tenths of an eV or, in the widest, by over 2 eV, so levels may lie further from one edge or both than is given, and one just inside the true gap may be missed. The edges' error also passes into the formation energies of charged states, and of those with a shallow or localised carrier.", "The remaining notes are on the crystal's structure and ground state.", "The gap of a halide in r²SCAN is typically 25 to 35% too narrow, by our tests."], "values": {"host_band_gap_eV": 9.82, "stable_charges": [1, -1], "transition_levels": [{"charges": "+1/-1", "above_valence_band_eV": 6.49, "below_conduction_band_eV": 3.33}], "formation_energy_with_fermi_level_at_valence_band_top_eV": {"+1": -3.59, "-1": 9.38}, "formation_energy_with_fermi_level_in_mid_gap_eV": 1.32, "growth_for_these_energies": {"favours_the_defect": "most", "chemical_potentials_from_elements_at_0_K_eV": {"H": -0.71}, "in_equilibrium_with": ["H₂ gas at 1000 K and 1 bar"]}}, "structure": {"cell": {"a": 8.93, "b": 7.446, "c": 13.425, "beta": 127.51}, "sites": [["Sr", "4e", 0.1752, 0.2183, 0.3595], ["Sr", "4e", 0.2642, 0.7202, 0.5395], ["Al", "4e", 0.2961, 0.206, 0.6641], ["Al", "4e", 0.3052, 0.6962, 0.3133], ["F", "4e", 0.0747, 0.2142, 0.6367], ["F", "4e", 0.1179, 0.7303, 0.1507], ["F", "4e", 0.1517, 0.5616, 0.3314], ["F", "4e", 0.2226, 0.611, 0.8489], ["F", "4e", 0.2295, 0.0511, 0.5428], ["F", "4e", 0.2392, 0.1111, 0.0604], ["F", "4e", 0.3704, 0.0122, 0.7757], ["F", "4e", 0.3978, 0.1628, 0.3023], ["F", "4e", 0.458, 0.6901, 0.7865], ["F", "4e", 0.4906, 0.6811, 0.4766]], "relaxed_in": "r²SCAN", "starting_structure": "a measured one from the Crystallography Open Database"}, "ground_state": {"method": "r²SCAN", "program": "our DFT code", "energy_above_hull_meV_per_atom": 0, "magnetic_order": "none"}, "notes_on_the_results": {"notes": ["Aligned by the mean electrostatic potential, HSE06's valence-band top lies 1.12 eV below r²SCAN's, and its conduction-band bottom 0.26 eV above r²SCAN's, whose gap is 8.44 eV with the supercell's settings. Unless it is said below, a deep level stays put while those edges move, so its depth changes by that edge's shift.", "The formation energies and levels are from single points in our DFT code with r²SCAN, at the same k-point, on the structures that VASP relaxed: the perfect cell's and the defect's at charges of +1, 0 and −1. The elements' energies are our DFT code's too, as the chemical potentials are. The structures, the spins and the orbitals that decide which states count are VASP's. So are r²SCAN's own gap and band edges above.", "The level (+1/−1) takes more than one electron at once (negative U), and there the charge 0 lies 1.70 eV higher.", "At a charge of +1, it has 2 F at 1.13 to 1.16 Å. At a charge of −1, it has 1 Al at 1.60 Å and 1 Sr at 2.44 Å, and one F atom has moved 1.9 Å away from it.", "With the Fermi level at the valence-band top, the formation energy is 4.60 eV at a charge of 0. By these runs that charge is never stable.", "H₂ is taken as no richer than at 1000 K and 1 bar, and all else is at 0 K. Steam and hydrogen's other gaseous compounds are counted only as solids at 0 K, so in a crystal that hydrogen reduces easily the true formation energy is higher. With the Fermi level less than 3.59 eV above the valence-band top, or less than 0.43 eV below the conduction-band bottom, its energy is below zero, so it would form until it had pushed the Fermi level back."]}, "run_times": {"this_property": ["Our DFT code, r²SCAN single point (56 atoms, 18 k-points): 13 s on 16 vCPUs (Intel Xeon).", "Our DFT code, HSE06 single point with band energies (56 atoms, 8 k-points, bands at 2 k-points): 1.7 min on 32 vCPUs (AMD EPYC).", "Our DFT code, r²SCAN single point with band energies (56 atoms, 36 k-points, bands at 4 k-points): 33 s on 16 vCPUs (Intel Xeon).", "Our DFT code, r²SCAN DFPT Γ-point phonons, permittivity and Born charges with their ground state (56 atoms, 18 k-points, further k-points of its own for the field's response): 5.7 min on 16 vCPUs (Intel Xeon).", "pydefect, finite-size charge corrections, 11 runs: 2 to 3 s each on 4 vCPUs (AMD EPYC), summing to 24 s.", "Our DFT code, r²SCAN single point, 4 runs (1 k-point): from 91 s (112 atoms) to 3.9 min (113 atoms, spin-polarised) on 4 vCPUs (Intel Xeon), summing to 9.5 min.", "Its runs, timed or not, include those on the perfect crystal, and any on an element, but not those behind its hull of competing phases."]}}